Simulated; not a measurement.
{"formula": "AgZnPS4", "space_group": "Pna2_1", "property": "refractive index and optical absorption", "method": {"name": "r²SCAN by independent particles, moved to HSE06's gap, without excitons, local fields, phonons or spin–orbit coupling", "program": "dft", "known_error": "In our tests on 54 crystals with direct gaps over 1.2 eV, it missed the refractive index measured below the gap by 3% on average, while Abbe numbers were about a quarter too high, and absorption near the edge was often only half the measured."}, "notes": ["The onsets share the error of HSE06's gap. In our tests on 80 compounds of Cu or Ag, HSE06 missed the measured gap by 0.35 eV on average, and was usually too narrow.", "Coordinates of k are in the reciprocal axes of the conventional cell.", "The remaining notes are on the crystal's structure and ground state.", "r²SCAN puts Cu's and Ag's filled d levels too high, so such a compound's gap is typically 0.6 to 1.1 eV too narrow, and can close."], "values": {"refractive_index_at_long_wavelengths": 2.4, "electronic_permittivity": 5.74, "refractive_index_at_589_nm": 2.51, "refractive_index_at_589_nm_by_polarisation": {"along a": 2.48, "along b": 2.53, "along c": 2.52}, "birefringence_at_long_wavelengths": 0.039, "birefringence_at_589_nm": 0.049, "abbe_number": 17, "onset_of_direct_absorption_at_1_per_μm_eV": 3.75, "onset_above_band_gap_eV": 0.35, "onset_of_direct_absorption_at_10_per_μm_eV": 4.0, "direct_absorption_at_589_nm_per_μm": 0, "efficiency_of_an_ideal_solar_cell_0.5_μm_thick_by_direct_absorption_percent": 0.5}, "structure": {"cell": {"a": 12.589, "b": 7.609, "c": 6.117}, "sites": [["Ag", "4a", 0.0731, 0.2195, 0], ["Zn", "4a", 0.1589, 0.4846, 0.4966], ["P", "4a", 0.0952, 0.7314, 0.9945], ["S", "4a", 0.0624, 0.2326, 0.4133], ["S", "4a", 0.113, 0.7482, 0.3295], ["S", "4a", 0.168, 0.9465, 0.8549], ["S", "4a", 0.1696, 0.5099, 0.881]], "relaxed_in": "r²SCAN", "starting_structure": "a measured one from the Crystallography Open Database"}, "measured": ["The measured optical gap is 2.76 eV, at an unstated temperature, taken here to be of the form with space group Pna2_1 (quoted by Zhou et al., Inorganic Chemistry Frontiers, 2022).", "A measured optical gap includes the effect of vibrations, which usually narrow it, by as much as 1 eV in the widest gaps. The exciton's binding lowers it too, and only some calculations include that. It can lie above a calculated one where the gap is indirect or forbidden, or where it is read from a Tauc plot, which depends on the kind of transition that is assumed."], "ground_state": {"method": "r²SCAN", "program": "dft", "energy_above_hull_meV_per_atom": 0, "magnetic_order": "none"}, "notes_on_the_results": {"notes": ["Every transition is moved up by 0.76 eV, which makes the least direct gap 3.47 eV, as in HSE06. The band gap in HSE06 is 3.40 eV, and without phonons nothing is absorbed between the two.", "The transition across r²SCAN's least direct gap, at a point near k = (0, 0, 0.14), is forbidden or nearly so: its Kane energy 2|p|²/m is under 0.01 eV. The first transition at that point whose mean Kane energy is 1 eV or more lies 0.67 eV higher.", "The polarisations' onsets lie close together: their spread, from where one reaches 1 per μm to where all do, is 0.03 eV.", "Up to 10 eV, the mean ε₂, smoothed, has peaks of 9.4 at 5.4 eV and 7.1 at 9.1 eV."]}, "run_times": {"this_property": ["HSE06 single point with band energies (28 atoms, 18 k-points, bands at 5 k-points): 48 s on 32 vCPUs (AMD EPYC).", "r²SCAN single point with independent-particle optics, 2 runs (28 atoms, 36 k-points): 76 s (1 k-point for the optics, 52 empty bands) and 14 min (111 empty bands) on 4 vCPUs (AMD EPYC).", "Together these used 88 vCPU-minutes."]}}